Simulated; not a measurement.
{"material": "rutile TiO₂ with 1 C for Ti in 16 formula units, stress-free", "wanted": "its permittivity, soft modes and gap, as a capacitor's dielectric", "series": ["rutile TiO₂ with 1 M for Ti in 16 formula units, stress-free: M changes", "rutile TiO₂ with n times 1 C for Ti, in the lowest arrangement found, stress-free: the share changes", "rutile TiO₂ with n times 1 C for Ti, with its cations in a quasi-random order, stress-free: the share changes"], "method": "Plane-wave PAW DFT in VASP 6.6.1 (a patched build, r10), at 0 K and without spin, in a neutral periodic cell, Ti₁₅CO₃₂. It has a cutoff of 600 eV, mostly the GW potentials, a correction for Pulay stress, and 8 k-points, moved a quarter of a step off Γ. The learned potential PET-MAD searched for distortions from 34 shaken starts, and PBEsol relaxed its lowest minimum. Each functional relaxed the atoms and the lattice itself, and went on downhill wherever a vibration at Γ was unstable, alone or with a strain, whose stiffness was taken from the learned potential. So only distortions with this cell's period were tried. Force constants are by central differences: along all 141 directions in PBEsol, and along the soft and polar ones (17 in r²SCAN+rVV10 and 21 in the LDA) in the others, with PBEsol's between the rest. Optical permittivities and Born charges are by perturbation theory, which VASP doesn't have for meta-GGAs. So each permittivity that is labelled r²SCAN+rVV10 has that functional's structure and forces, but PBEsol's optical part and Born charges on that structure. For fields of 1 MV/cm, the atoms are relaxed at fixed strain under the field's forces on their zero-field Born charges, with the symmetry that the field leaves. Gaps are on a finer mesh through Γ. A hybrid's is for the r²SCAN+rVV10 structure, as PBEsol's gap there plus the hybrid's change from it on a coarse mesh. The dielectric-dependent hybrid is PBE0 with its share of exact exchange set to 1 over PBEsol's mean optical permittivity there.", "definitions": "Permittivities are relative and at fixed strain, for one domain with classical ions at 0 K, and have no part from moving walls, hopping defects or carriers. a, b and c are the conventional axes of the ideal rutile structure, as this cell deforms them. Where it shears them, values along a, b and c are along the three perpendicular directions that lie nearest to them. A mean is a third of the trace. A numerical range is for every force constant being 0.1 eV/Å² stiffer or softer, and a permittivity is given as over a value where a direction that carries a dipole is too flat to resolve. The permittivity between two fields is the change in electric displacement over the change in field, each applied to the relaxed cell. An axis's soft mode is the lowest transverse vibration that gives at least a tenth of the ions' permittivity along it, or else the one that gives most. Where several give about a tenth, a slight change in the forces can change which that is. A negative frequency is an imaginary one. A polar distortion is one that allows a polarisation which the ions on their ideal sites wouldn't, and may be only a dopant's off-centring. Shifts are from the nearest ideal sites, less the anions' mean shift. Their polarisation has no part from the electrons, and includes that of the atoms that move around a dopant or vacancy, which isn't ferroelectricity. Space groups hold within 0.012 Å, and coordinations are Hoppe's effective ones. A cell's framework is the bonds of the cations on Ti's sites, up to 1.3 times each one's mean length. The cell counts as its phase while it keeps most of the ideal framework's bonds, gains few others, and keeps roughly its shape, so it may be tilted, distorted, or rebuilt around a dopant.", "known_errors": ["Against measurements, where the first method is judged by marks that were set beforehand. In these checks alone, a cell with any polar distortion counts as having a 1/ε of 0, since none of the measured crystals is ferroelectric.", "1/ε of rutile, anatase, SnO₂ and GeO₂ at room temperature, in r²SCAN+rVV10, PBEsol and the LDA: 7 values are off by a mean 27%, 31% and 21%, or with signs −23%, −31% and −19% (mark 20%). That misses.", "1/ε of rutile, titanates and BaZrO₃ under 50 K, in r²SCAN+rVV10, PBEsol and the LDA: 6 values are off by a mean 32%, 49% and 31%, or with signs −27%, −49% and −2.7% (mark 20%). That misses.", "1/ε between undoped oxides or their axes, in r²SCAN+rVV10, PBEsol and the LDA: 20 changes are off by 23%, 24% and 26% of their mean size (mark 50%); the sign is right in 20, 20 and 20 of 20 (mark 80%). That passes. Scored again afterwards, with each polar cell's own permittivity: 20 changes are off by 24%, 26% and 26% of their mean size; the sign is right in 20, 19 and 20 of 20.", "1/ε with doping or alloying, in rutile, perovskites and MgO, where Al in rutile has only a sign, in r²SCAN+rVV10, PBEsol and the LDA: 7 changes are off by 132%, 122% and 136% of their mean size (mark 50%); the sign is right in 8, 5 and 7 of 10 (mark 80%). That misses. Scored again afterwards, with each polar cell's own permittivity: 7 changes are off by 62%, 72% and 63% of their mean size; the sign is right in 8, 6 and 7 of 10.", "SrTiO₃'s permittivity between ±1 MV/cm at room temperature, from a fit that is probably extrapolated, and which of two directions in rutile a field lowers more, in r²SCAN+rVV10, PBEsol and the LDA: 1 value is off by 39%, 54% and 17%, or with signs 39%, 54% and 17% (mark 30%); the sign is right in 1, 1 and 1 of 1 (mark 100%). That misses.", "Undoped oxides' soft modes at room temperature, in r²SCAN+rVV10, PBEsol and the LDA: 11 values are off by a mean 17%, 27% and 15%, or with signs −14%, −27% and −9% (mark 15%). That misses.", "Undoped oxides' lattice constants at room temperature, in r²SCAN+rVV10, PBEsol and the LDA: 12 values are off by a mean 0.2%, 0.3% and 1.2%, or with signs −0.2%, −0.3% and −1.2% (mark 0.5%). That passes.", "Undoped oxides' optical permittivity, which for the first method is PBEsol's on its structure, in r²SCAN+rVV10, PBEsol and the LDA: 7 values are off by a mean 15%, 16% and 15%, or with signs 15%, 16% and 15% (mark 10%). That misses.", "Undoped oxides' gaps, mostly optical ones, in HSE06, the dielectric-dependent hybrid, r²SCAN+rVV10, PBEsol and the LDA: 18 values are off by a mean 8%, 6%, 29%, 42% and 40%, or with signs −2.6%, 3.0%, −29%, −42% and −40% (mark 10%); 11 changes are off by 38%, 20%, 38%, 48% and 43% of their mean size (mark 50%); the sign is right in 10, 11, 10, 9 and 10 of 11 (mark 80%). That passes.", "Undoped rutile TiO₂ is much too soft here. Its permittivity in r²SCAN+rVV10 is about 270 along a and 440 along c, against a measured 90 and 167 at room temperature, and 115 and 251 at 4 K (Samara and Peercy). So it probably turns polar too readily with strain or dopants. In PBEsol even the stress-free crystal distorts, by its vibration at (½, ½, ¼), which the real one doesn't.", "A ferroelectric cell's permittivity is that of one frozen domain. So a dopant or strain that makes it more polar can lower it here, and yet raise it at room temperature, by bringing the Curie point nearer. No such permittivity has a check against measurements.", "A finer k-mesh moved a soft mode's force constant by up to 0.1 eV/Å² in rutile, anatase and SrTiO₃, which is about 3% of a permittivity of 100, and 30% of one of 1,000. Equivalent axes can differ by as much. Four cases were repeated whole on finer meshes, which moved their gaps by under 1%.", "In the first 63 repeats in Quantum ESPRESSO, with other potentials, PBEsol's 1/ε differed by a median 3%. Soft crystals differed more: KTaO₃'s permittivity was about 330 here and 2,500 there, and BaO's 109 and 75.", "A doped cell is one arrangement, and not an average over them. So the arrangement, and the cell's shape, can decide the sign of a change, and of a trend with the share.", "The learned potential slightly favours polar forms. Of the first 135 cells that were searched again from another seed, two ended lower, by 1 and 4 meV per formula unit. "], "doubts": ["Some of these results are doubtful; see the notes after them."], "mean_static_permittivity": {"r²SCAN+rVV10": 158, "LDA": 121}, "principal_static_permittivities": {"r²SCAN+rVV10": [120, 142, 211], "LDA": [96.7, 106, 161]}, "optical_permittivity_along_a_b_c": {"LDA": [6.76, 6.7, 7.9]}, "soft_mode_along_a_b_c_per_cm": {"r²SCAN+rVV10": [81, 74, 66], "LDA": [86, 81, 80]}, "its_share_of_the_ions'_permittivity": {"r²SCAN+rVV10": [0.35, 0.55, 0.53], "LDA": [0.24, 0.4, 0.39]}, "gap_eV": {"r²SCAN+rVV10": 2.35, "LDA": 1.97, "HSE06": 3.54, "dielectric-dependent hybrid": 3.28}, "dielectric-dependent_hybrid's_share_of_exact_exchange": 0.142, "space_group": {"r²SCAN+rVV10": "Cm, with a polar distortion", "PBEsol": "Cm, with a polar distortion", "LDA": "Cm, with a polar distortion"}, "a_b_c_A": {"r²SCAN+rVV10": [4.608, 4.588, 2.947], "LDA": [4.571, 4.552, 2.917]}, "angles_deg": {"r²SCAN+rVV10": [90.0, 90.0, 89.6], "LDA": [90.0, 90.0, 89.7]}, "volume_per_formula_unit_A3": {"r²SCAN+rVV10": 31.15, "LDA": 30.35}, "mean_polar_shift_of_Ti_along_a_b_c_A": {"r²SCAN+rVV10": [0.042, 0.005, 0.0], "LDA": [0.042, 0.007, 0.0]}, "polarisation_of_the_ions'_shifts_by_formal_charges_uC_per_cm2": {"r²SCAN+rVV10": 22.5, "LDA": 23.2}, "what_explains_them_in_r²SCAN+rVV10": {"by_element": {"Ti": {"mean_bond_A": 1.94, "shortest_bond_A": 1.757, "coordination": 5.6, "largest_shift_A": 0.18}, "C": {"mean_bond_A": 1.29, "shortest_bond_A": 1.283, "coordination": 3.0, "largest_shift_A": 1.12}, "O": {"largest_shift_A": 0.41}}, "framework's_bonds": {"ideal": 96, "lost": 3, "new": 0}, "valence_edge": {"over_the_mean_potential_at_the_oxygen_cores_eV": 122.8, "elements'_shares": {"O": 0.97}}, "conduction_edge": {"over_the_mean_potential_at_the_oxygen_cores_eV": 125.16, "elements'_shares": {"Ti": 0.95, "O": 0.05}}}, "changes": {"from": "rutile TiO₂, stress-free", "1000 over the mean static permittivity": {"r²SCAN+rVV10": 3.2, "LDA": 4.2, "methods_agree_on_the_sign": "yes"}, "the permittivity between fields of ±1 MV/cm along the most polarisable axis": {"r²SCAN+rVV10": -151.0, "LDA": -134.0, "methods_agree_on_the_sign": "yes"}, "the gap, in eV": {"r²SCAN+rVV10": 0.14, "LDA": 0.13, "HSE06": 0.14, "dielectric-dependent hybrid": 0.28, "methods_agree_on_the_sign": "yes"}}, "a_further_search": "A search three times as long as the first, from another seed, ended no more than 0.5 meV per formula unit lower in PBEsol.", "r²SCAN+rVV10_structure": {"cell_A": [[4.625, 4.604, 5.893], [4.625, 4.604, -5.893], [-4.592, 4.571, -5.893]], "fractional_positions": {"Ti": "0.1292 0.3777 0.0014; 0.0019 0.9971 0.9870; 0.3725 0.1173 0.0058; 0.0008 0.4961 0.5043; 0.3514 0.6305 0.4902; 0.2634 0.2579 0.5047; 0.6397 0.3833 0.5064; 0.5126 0.0088 0.5047; 0.8708 0.1111 0.4902; 0.2556 0.7439 0.9984; 0.6301 0.8750 0.0051; 0.4924 0.5071 0.9984; 0.8731 0.6167 0.0058; 0.7341 0.2648 0.9870; 0.7503 0.7465 0.5043", "C": "0.1334 0.9923 0.3910", "O": "0.1070 0.0756 0.4721; 0.2195 0.2579 0.6988; 0.4767 0.0275 0.6992; 0.0236 0.4588 0.3070; 0.0924 0.6007 0.9989; 0.2834 0.2293 0.3040; 0.1496 0.1525 0.0021; 0.3495 0.3435 0.9989; 0.6013 0.0962 0.0074; 0.0341 0.9749 0.8045; 0.2834 0.7114 0.8220; 0.1609 0.6191 0.5075; 0.2977 0.8849 0.4721; 0.5294 0.4796 0.8045; 0.2232 0.7789 0.1989; 0.4020 0.4026 0.5052; 0.5983 0.5921 0.5065; 0.7809 0.2129 0.8181; 0.4752 0.5190 0.2062; 0.6578 0.1469 0.5052; 0.8486 0.3418 0.5065; 0.7278 0.2743 0.1989; 0.9963 0.0209 0.2255; 0.7066 0.7707 0.6988; 0.9730 0.5244 0.6985; 0.5158 0.9666 0.3070; 0.4083 0.8956 0.0070; 0.7789 0.7190 0.3099; 0.6526 0.6513 0.0070; 0.8536 0.8439 0.0074; 0.9045 0.3975 0.0021; 0.8767 0.9034 0.5075"}}, "notes_on_the_results": {"doubts": ["In PBEsol a vibration that carries a dipole is so soft that the static permittivity along c (the most polarisable axis in PBEsol) is uncertain by more than 20%.", "The functionals differ more than twofold on the static permittivity along c (the most polarisable axis in PBEsol).", "In r²SCAN+rVV10, PBEsol and the LDA the cell is polar, so its permittivity may be a frozen ferroelectric's, and far from that at room temperature."]}, "run_times": ["a search with the learned potential PET-MAD, 4 runs (48 atoms): 168 to 382 s each on 16 vCPUs (AMD EPYC, Intel Xeon).", "PBEsol relaxation in VASP, 7 runs (48 atoms): 92 to 969 s each on 32 vCPUs (AMD EPYC, Intel Xeon).", "PBEsol forces on displaced atoms in VASP, 24 runs (48 atoms): 1,242 to 2,597 s each on 32 vCPUs (AMD EPYC, Intel Xeon).", "r²SCAN+rVV10 relaxation in VASP, 5 runs (48 atoms): 663 to 1,591 s each on 32 vCPUs (AMD EPYC, Intel Xeon).", "PBEsol permittivity and Born charges by perturbation theory in VASP, 3 runs (48 atoms): 2,297 to 3,576 s each on 32 vCPUs (AMD EPYC, Intel Xeon).", "r²SCAN+rVV10 forces on displaced atoms in VASP, 13 runs (48 atoms): 837 to 1,962 s each on 32 vCPUs (AMD EPYC, Intel Xeon).", "r²SCAN+rVV10 relaxation under constant forces in VASP, 2 runs (48 atoms): 1,938 to 2,331 s each on 32 vCPUs (AMD EPYC, Intel Xeon).", "r²SCAN+rVV10 levels on a fine mesh in VASP (48 atoms): 1,011 s on 32 vCPUs (AMD EPYC).", "PBEsol relaxation under constant forces in VASP (48 atoms): 1,106 s on 32 vCPUs (AMD EPYC).", "PBEsol levels on a fine mesh in VASP, 4 runs (48 atoms): 662 to 833 s each on 32 vCPUs (AMD EPYC, Intel Xeon).", "LDA relaxation in VASP, 3 runs (48 atoms): 206 to 1,012 s each on 32 vCPUs (AMD EPYC, Intel Xeon).", "LDA forces on displaced atoms in VASP, 9 runs (48 atoms): 205 to 1,751 s each on 32 vCPUs (AMD EPYC, Intel Xeon).", "LDA permittivity and Born charges by perturbation theory in VASP (48 atoms): 2,411 s on 32 vCPUs (AMD EPYC).", "LDA relaxation under constant forces in VASP (48 atoms): 670 s on 32 vCPUs (AMD EPYC).", "LDA levels on a fine mesh in VASP (48 atoms): 603 s on 32 vCPUs (AMD EPYC).", "HSE06 single point in VASP, 3 runs (48 atoms): 1,226 to 1,893 s each on 32 vCPUs (AMD EPYC).", "dielectric-dependent hybrid single point in VASP (48 atoms): 2,415 s on 32 vCPUs (AMD EPYC)."]}